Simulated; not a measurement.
{"material": "amorphous Si₀.₆B₀.₄O₀.₇₂N₀.₇₂ on Ge", "family": "amorphous insulators on silicon, germanium and other cubic channels", "design": {"channel": "Ge", "host": "Si", "guest": "B", "share": 0.4, "nitrogen": 0.5}, "what": "one cell of amorphous Si₀.₆B₀.₄O₀.₇₂N₀.₇₂", "formula": "B22N40O39Si33", "method": "Quenched from the melt with the learned potential PET-MAD, which also gave the vibrations, and relaxed with its cell in r²SCAN (our DFT code). The gap with vibrations is from one snapshot, so its difference from the gap at rest is noisy. A gap is at Γ. It passes over one filled level for every 20 anions, and up to as many empty ones that are spread over fewer than ten atoms. The optical permittivity is from r²SCAN in VASP.", "check_against_measurements": {"summary": "This method failed its check, against internal photoemission from one group on 12 channels and photoemission from seven groups on silicon. Between channels, a change in the insulator's conduction edge over the channel's valence edge was 0.68 eV off (root mean square), where 0.5 was allowed and predicting no change gives 0.70. A change of insulator was 0.69 eV off for electrons, against 0.64, and 0.87 for holes, against 0.92. Without silica, both were about twice as far off as predicting no change. Against internal photoemission, the conduction edges of insulators other than silica lay 0.5 eV too low on silicon, on average, and 0.5 eV too high on germanium. Barriers for holes were 0.7 eV too high on average, and Al₂O₃'s and HfO₂'s on silicon 0.9 to 2.3 eV too high. Nine of the alloy channels weren't compared, SiGe among them. The channel's gap, which the barrier for electrons subtracts, is unchecked, as are the density, the permittivity and the bonds.", "properties": {}}, "caveats": ["By our own rule, a cell is partly crystallised if its cations' strongest Bragg peak is over half a perfect crystal's. Glassy ones have 0.15 to 0.4 of it, and some lie between.", "The hybrid's gaps of these glasses can miss those of real films by about 2 eV either way. Silica's is 9.9 eV against a measured 8.9 (Afanas'ev and Stesmans, 2000)."], "quench_ps": 13.8, "partly_crystallised": false, "density_g_cm3": 2.119, "optical_permittivity_zz": 2.622, "gap_ev": {"r2scan": 4.109, "hse06": 5.02, "dielectric_dependent_pbe0": 7.002, "dielectric_dependent_pbe0_with_vibrations": 6.776}, "cations": {"B": {"anions_around": 2.955, "median_bond_angstrom": 1.439}, "Si": {"anions_around": 4.0, "median_bond_angstrom": 1.69}}, "largest_force_left_ev_angstrom": 0.038, "structure_from_learned_potential": {"lattice_angstrom": [[12.28, 0.0, 0.0], [0.0, 12.28, 0.0], [0.0, 0.0, 12.28]], "sites_fractional": [["Si", 0.1388, 0.8372, 0.1233], ["Si", 0.5985, 0.0479, 0.5983], ["N", 0.9786, 0.9456, 0.6948], ["N", 0.0879, 0.9235, 0.5425], ["O", 0.139, 0.3257, 0.6115], ["N", 0.7613, 0.5002, 0.7245], ["Si", 0.1416, 0.3857, 0.4868], ["Si", 0.8911, 0.0065, 0.7829], ["B", 0.7389, 0.1236, 0.9992], ["O", 0.9389, 0.0014, 0.9044], ["O", 0.3439, 0.1544, 0.8737], ["B", 0.0793, 0.2086, 0.2295], ["O", 0.1153, 0.1309, 0.5278], ["Si", 0.9392, 0.7944, 0.2513], ["O", 0.4383, 0.78, 0.9251], ["O", 0.1828, 0.8056, 0.698], ["Si", 0.9773, 0.334, 0.3182], ["N", 0.0128, 0.3564, 0.4525], ["B", 0.8064, 0.0731, 0.4824], ["N", 0.3094, 0.3955, 0.2742], ["N", 0.4795, 0.428, 0.7326], ["O", 0.614, 0.2072, 0.3439], ["N", 0.8991, 0.0005, 0.5029], ["B", 0.9023, 0.1174, 0.3272], ["N", 0.5544, 0.9053, 0.8269], ["O", 0.6637, 0.0666, 0.9381], ["N", 0.2205, 0.9539, 0.1233], ["Si", 0.1476, 0.0636, 0.0777], ["Si", 0.3854, 0.5105, 0.2367], ["O", 0.3541, 0.431, 0.9207], ["O", 0.8934, 0.2576, 0.616], ["Si", 0.2186, 0.3237, 0.7239], ["B", 0.8789, 0.2448, 0.7263], ["N", 0.1061, 0.5193, 0.297], ["N", 0.1986, 0.5123, 0.5009], ["B", 0.239, 0.1824, 0.8906], ["Si", 0.1771, 0.4224, 0.2185], ["B", 0.951, 0.7352, 0.4729], ["Si", 0.2151, 0.5539, 0.635], ["N", 0.3107, 0.608, 0.2984], ["O", 0.3934, 0.527, 0.1059], ["O", 0.7748, 0.9423, 0.7942], ["Si", 0.169, 0.0155, 0.4852], ["B", 0.2827, 0.7561, 0.6842], ["O", 0.8906, 0.0011, 0.3015], ["Si", 0.0627, 0.8352, 0.6468], ["B", 0.4117, 0.7247, 0.8303], ["B", 0.6957, 0.503, 0.6469], ["N", 0.9761, 0.2123, 0.9597], ["Si", 0.9182, 0.5465, 0.9694], ["N", 0.8094, 0.0659, 0.0806], ["Si", 0.9325, 0.0817, 0.0078], ["Si", 0.6589, 0.9975, 0.8243], ["B", 0.7967, 0.4395, 0.3799], ["O", 0.803, 0.3797, 0.4747], ["B", 0.536, 0.4485, 0.6488], ["N", 0.8868, 0.4421, 0.3023], ["O", 0.1643, 0.9896, 0.3585], ["O", 0.5448, 0.3647, 0.4335], ["O", 0.5012, 0.1397, 0.582], ["O", 0.1117, 0.7912, 0.9959], ["O", 0.5108, 0.514, 0.2763], ["O", 0.9226, 0.5375, 0.8381], ["Si", 0.3793, 0.4864, 0.8024], ["N", 0.6803, 0.6397, 0.1823], ["Si", 0.7929, 0.9683, 0.1871], ["Si", 0.6326, 0.0769, 0.3657], ["B", 0.9831, 0.9732, 0.5809], ["B", 0.6187, 0.4427, 0.4579], ["N", 0.2628, 0.4576, 0.7252], ["O", 0.2388, 0.6035, 0.9619], ["Si", 0.2233, 0.0226, 0.2461], ["B", 0.2354, 0.691, 0.2573], ["N", 0.163, 0.1291, 0.9596], ["O", 0.0369, 0.585, 0.0191], ["N", 0.2343, 0.2953, 0.4332], ["O", 0.6416, 0.0775, 0.7188], ["N", 0.1674, 0.2649, 0.8396], ["O", 0.2034, 0.441, 0.09], ["Si", 0.8729, 0.3073, 0.9334], ["O", 0.4, 0.9748, 0.9293], ["N", 0.3892, 0.0232, 0.7342], ["N", 0.6916, 0.0559, 0.4954], ["O", 0.1744, 0.7172, 0.3558], ["Si", 0.4664, 0.9048, 0.7158], ["Si", 0.9674, 0.5617, 0.3153], ["B", 0.5275, 0.27, 0.3782], ["Si", 0.198, 0.5872, 0.3822], ["O", 0.8335, 0.635, 0.0249], ["O", 0.6892, 0.0141, 0.2628], ["N", 0.9713, 0.1929, 0.2826], ["O", 0.2943, 0.6595, 0.63], ["Si", 0.2987, 0.5002, 0.0185], ["O", 0.8855, 0.4189, 0.0052], ["O", 0.0203, 0.0335, 0.0877], ["B", 0.8736, 0.4657, 0.7563], ["N", 0.2992, 0.2251, 0.6563], ["Si", 0.6342, 0.5545, 0.2657], ["N", 0.3849, 0.7945, 0.7343], ["N", 0.2041, 0.7128, 0.1496], ["Si", 0.1421, 0.6653, 0.0289], ["O", 0.8701, 0.1353, 0.7574], ["N", 0.922, 0.8207, 0.3939], ["N", 0.8749, 0.3379, 0.7974], ["N", 0.4159, 0.2342, 0.3664], ["O", 0.4058, 0.615, 0.8247], ["Si", 0.9875, 0.5979, 0.5936], ["N", 0.3087, 0.0772, 0.5051], ["Si", 0.2229, 0.2075, 0.5404], ["O", 0.7668, 0.2285, 0.9715], ["Si", 0.3972, 0.0961, 0.3873], ["B", 0.9068, 0.9329, 0.4049], ["N", 0.1657, 0.1391, 0.1955], ["N", 0.9137, 0.6579, 0.2326], ["Si", 0.8026, 0.6856, 0.1456], ["O", 0.5117, 0.0308, 0.3934], ["O", 0.098, 0.5975, 0.6698], ["N", 0.0456, 0.8581, 0.2129], ["N", 0.6912, 0.491, 0.3739], ["N", 0.9348, 0.4763, 0.6372], ["N", 0.8177, 0.8329, 0.1761], ["O", 0.3476, 0.0403, 0.281], ["O", 0.5365, 0.928, 0.6053], ["O", 0.8271, 0.1503, 0.4028], ["N", 0.9667, 0.6179, 0.4484], ["B", 0.3771, 0.0503, 0.8488], ["B", 0.4665, 0.8868, 0.9055], ["N", 0.0844, 0.3245, 0.2293], ["Si", 0.3806, 0.1169, 0.6328], ["B", 0.3222, 0.3107, 0.3564], ["B", 0.0857, 0.2111, 0.919], ["N", 0.6114, 0.481, 0.5707], ["Si", 0.913, 0.3711, 0.5514], ["N", 0.9721, 0.7411, 0.5925]]}, "structure_after_r2scan": {"lattice_angstrom": [[12.546, -0.025, 0.187], [-0.025, 12.068, -0.099], [0.187, -0.099, 12.16]], "sites_fractional": [["Si", 0.1377, 0.8352, 0.1165], ["Si", 0.5966, 0.0535, 0.6057], ["N", 0.9735, 0.9475, 0.6985], ["N", 0.0847, 0.9287, 0.5451], ["O", 0.1378, 0.3284, 0.6115], ["N", 0.76, 0.4979, 0.7253], ["Si", 0.142, 0.386, 0.4857], ["Si", 0.8836, 0.0049, 0.7886], ["B", 0.7413, 0.1226, 0.0077], ["O", 0.9317, 0.9992, 0.9092], ["O", 0.3386, 0.1625, 0.875], ["B", 0.0837, 0.2037, 0.2357], ["O", 0.12, 0.1323, 0.5139], ["Si", 0.9426, 0.7948, 0.254], ["O", 0.4315, 0.7806, 0.9266], ["O", 0.1806, 0.8146, 0.7028], ["Si", 0.9815, 0.3333, 0.3186], ["N", 0.0158, 0.3568, 0.4529], ["B", 0.804, 0.0789, 0.4885], ["N", 0.3112, 0.3943, 0.2673], ["N", 0.4767, 0.4151, 0.7256], ["O", 0.6123, 0.2108, 0.3484], ["N", 0.8964, 0.005, 0.5079], ["B", 0.9023, 0.1174, 0.3315], ["N", 0.5479, 0.9101, 0.8317], ["O", 0.665, 0.0653, 0.9494], ["N", 0.2198, 0.9514, 0.1149], ["Si", 0.1468, 0.0654, 0.0808], ["Si", 0.3869, 0.5114, 0.2296], ["O", 0.3546, 0.4252, 0.9127], ["O", 0.89, 0.2545, 0.615], ["Si", 0.215, 0.3264, 0.7215], ["B", 0.8751, 0.244, 0.7272], ["N", 0.1083, 0.5183, 0.2953], ["N", 0.1982, 0.5157, 0.4978], ["B", 0.2351, 0.1892, 0.8922], ["Si", 0.1807, 0.4198, 0.2157], ["B", 0.9565, 0.7353, 0.4768], ["Si", 0.2151, 0.5569, 0.6338], ["N", 0.3095, 0.6103, 0.2912], ["O", 0.3933, 0.5279, 0.0973], ["O", 0.768, 0.9422, 0.7973], ["Si", 0.1709, 0.011, 0.4805], ["B", 0.279, 0.7635, 0.6877], ["O", 0.8894, 0.0001, 0.3054], ["Si", 0.0626, 0.8405, 0.6512], ["B", 0.4083, 0.7244, 0.83], ["B", 0.7001, 0.494, 0.6447], ["N", 0.9746, 0.2148, 0.9597], ["Si", 0.9203, 0.5487, 0.9686], ["N", 0.8112, 0.0668, 0.0879], ["Si", 0.9327, 0.0844, 0.0124], ["Si", 0.6545, 0.9998, 0.831], ["B", 0.7987, 0.4354, 0.3776], ["O", 0.8076, 0.3819, 0.4754], ["B", 0.5384, 0.4383, 0.6445], ["N", 0.891, 0.4389, 0.3008], ["O", 0.1784, 0.9705, 0.356], ["O", 0.5322, 0.3712, 0.43], ["O", 0.5, 0.1438, 0.5863], ["O", 0.1141, 0.7873, 0.9882], ["O", 0.5103, 0.5153, 0.2672], ["O", 0.9179, 0.5423, 0.8368], ["Si", 0.3804, 0.483, 0.7939], ["N", 0.6875, 0.6357, 0.1848], ["Si", 0.7952, 0.9682, 0.1937], ["Si", 0.633, 0.0796, 0.3717], ["B", 0.979, 0.977, 0.5844], ["B", 0.6168, 0.4372, 0.454], ["N", 0.265, 0.4602, 0.7203], ["O", 0.2404, 0.5989, 0.9531], ["Si", 0.2309, 0.0148, 0.2419], ["B", 0.2351, 0.6922, 0.2505], ["N", 0.1607, 0.1369, 0.9647], ["O", 0.0401, 0.5797, 0.0126], ["N", 0.2373, 0.2971, 0.4297], ["O", 0.6376, 0.0833, 0.7273], ["N", 0.1638, 0.2691, 0.8398], ["O", 0.2072, 0.438, 0.0856], ["Si", 0.8723, 0.3081, 0.9354], ["O", 0.3926, 0.9802, 0.9314], ["N", 0.3854, 0.0262, 0.7352], ["N", 0.6901, 0.0612, 0.5013], ["O", 0.1751, 0.7216, 0.3514], ["Si", 0.464, 0.9078, 0.7193], ["Si", 0.9708, 0.5599, 0.3156], ["B", 0.5221, 0.2716, 0.376], ["Si", 0.1972, 0.5899, 0.3786], ["O", 0.8416, 0.6418, 0.0265], ["O", 0.6912, 0.0133, 0.2688], ["N", 0.976, 0.1894, 0.2878], ["O", 0.2893, 0.6666, 0.6284], ["Si", 0.3007, 0.4978, 0.0118], ["O", 0.8845, 0.4221, 0.008], ["O", 0.0206, 0.0412, 0.0912], ["B", 0.8706, 0.4662, 0.7566], ["N", 0.2942, 0.225, 0.6534], ["Si", 0.6348, 0.5464, 0.2618], ["N", 0.3795, 0.7984, 0.7379], ["N", 0.2014, 0.71, 0.1431], ["Si", 0.1437, 0.6605, 0.0218], ["O", 0.8636, 0.1346, 0.7612], ["N", 0.9268, 0.8212, 0.3987], ["N", 0.8725, 0.3387, 0.799], ["N", 0.4153, 0.2322, 0.3586], ["O", 0.4093, 0.6131, 0.8176], ["Si", 0.9915, 0.5964, 0.5966], ["N", 0.3112, 0.0746, 0.502], ["Si", 0.2271, 0.2055, 0.534], ["O", 0.7693, 0.2289, 0.9788], ["Si", 0.4, 0.0915, 0.3805], ["B", 0.9067, 0.9344, 0.4105], ["N", 0.1705, 0.1339, 0.2041], ["N", 0.9164, 0.6559, 0.235], ["Si", 0.8078, 0.6851, 0.1513], ["O", 0.5133, 0.0301, 0.3928], ["O", 0.0982, 0.594, 0.6734], ["N", 0.0438, 0.8602, 0.2062], ["N", 0.6905, 0.4762, 0.3659], ["N", 0.9346, 0.4759, 0.639], ["N", 0.8214, 0.831, 0.1844], ["O", 0.3537, 0.0316, 0.2735], ["O", 0.5376, 0.9303, 0.6092], ["O", 0.8253, 0.1539, 0.4053], ["N", 0.9718, 0.6168, 0.45], ["B", 0.3714, 0.0558, 0.8507], ["B", 0.4588, 0.8903, 0.9096], ["N", 0.0886, 0.3206, 0.2276], ["Si", 0.3789, 0.1183, 0.6319], ["B", 0.3234, 0.31, 0.3502], ["B", 0.0837, 0.2153, 0.921], ["N", 0.6179, 0.4709, 0.5695], ["Si", 0.9135, 0.3699, 0.551], ["N", 0.9784, 0.7408, 0.5968]]}, "run_times": ["r²SCAN and HSE06 on the channel's crystal in our DFT code (8 atoms): 44 s on 16 vCPUs (Intel Xeon).", "melt, quench and vibrations of the glass with PET-MAD, 6 runs (134 atoms): 2,565 to 3,136 s each on 4 vCPUs (AMD EPYC).", "r²SCAN relaxation of the glass in our DFT code, 6 runs (134 atoms): 119 to 272 s each on 16 vCPUs (AMD EPYC).", "levels of the glass in our DFT code, once with HSE06 and twice with dielectric-dependent PBE0, 6 runs (134 atoms): 158 to 208 s each on 16 vCPUs (AMD EPYC).", "melt and quench of the insulator on the channel with PET-MAD, 10 runs (264 atoms): 632 to 1,518 s each on 16 vCPUs (AMD EPYC, Intel Xeon).", "r²SCAN relaxation of the stack in our DFT code, 10 runs (264 atoms): 298 to 759 s each on 16 vCPUs (AMD EPYC, Intel Xeon)."]}